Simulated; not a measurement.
{"formula": "La2IrPtIn4", "space_group": "Amm2", "property": "Mössbauer parameters", "of": {"nucleus": "193Ir"}, "method": {"name": "r²SCAN", "program": "dft", "known_error": "These runs use's own PAW data, which differ from the ground state's."}, "notes": ["Spin–orbit coupling is left out, which can move the gradients at and beside Ir, Pt and In. In our tests it moved some heavy elements' by next to nothing, and Bi's in Bi₂Se₃ by over half."], "structure": {"cell": {"a": 7.877, "b": 4.534, "c": 10.57}, "sites": [["La", "2a", 0, 0, 0], ["La", "2b", 0.5, 0, 0.1378], ["Ir", "2a", 0, 0, 0.2776], ["Pt", "2b", 0.5, 0, 0.8526], ["In", "4c", 0.1965, 0, 0.7138], ["In", "4c", 0.3, 0, 0.4222]], "relaxed_in": "r²SCAN", "starting_structure": "a calculated one from the Open Quantum Materials Database"}, "values": {"sites": {"Ir": {"isomer_shift_mm_per_s": 0.09, "quadrupole_splitting_mm_per_s": 3.42, "Vzz_1e21_V_per_m2": 20.8, "asymmetry": 0.64, "Vzz_axis": "along c (towards a neighbouring La)"}}}, "ground_state": {"method": "r²SCAN", "program": "dft", "energy_above_hull_meV_per_atom": 10, "magnetic_order": "none"}, "notes_on_the_results": {"notes": ["The parameters are for atoms at rest. Velocities are for the γ ray of 73 keV. The splitting has the sign of eQVzz, for the ground level's tabulated quadrupole moment Q of +751 mb (Stone, IAEA, INDC(NDS)-0833, 2021).", "By Löwdin's projections in the DFT code, Ir's d orbitals hold 8.17 electrons, and dxy + dx²−y² − (dxz + dyz)/2 − dz² is −0.01, with z along the axis of Vzz. These counts move charge from anions to cations, so they compare only between sites with like neighbours, and to about 0.03 electron. A positive imbalance makes Vzz more positive, but uneven p orbitals, which aren't counted, often outweigh it.", "The isomer shift is against Ir metal, from the density at the nucleus by a straight line that is fitted to the measured shifts of 7 sites. So few sites make the known error itself unsure, and five of them are complex ions, which we calculated in salts of our own choice."]}, "run_times": {"this_property": ["r²SCAN single point with electric field gradients (8 atoms, 2,240 k-points): 6.4 min on 4 vCPUs (Intel Xeon).", "r²SCAN single point with electric field gradients on a coarser k-mesh as a check (8 atoms, 1,024 k-points): 2.6 min on 4 vCPUs (Intel Xeon).", "r²SCAN single point (8 atoms, 540 k-points): 45 s on 4 vCPUs (AMD EPYC).", "Together these used 39 vCPU-minutes."]}}